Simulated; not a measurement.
{"formula": "Rb2AmBr6", "space_group": "C2/m", "property": "Bader charges", "method": {"name": "r²SCAN+rVV10, with Bader's analysis of the density", "program": "our DFT code", "known_error": "In our tests on over 100 crystals, our DFT code's and VASP's mean charges of an element differed by 0.01 e in the median, and by about 0.3 e at most, in perchlorates, where our DFT code's match a calculation with all the electrons."}, "notes": ["Sites are numbered by element in the order of the structure's list, and are given only where an element's atoms differ by 0.05 e or more.", "A Bader charge is not an oxidation state: in a salt it's usually smaller, and in an alloy it also counts how the atoms share the space.", "Our own script averages the atoms' charges, and gives any maximum of the density on a bond between two like atoms of a non-metal or metalloid to those atoms.", "The values leave out spin–orbit coupling.", "The remaining notes are on the crystal's structure and ground state.", "Nearly all the compounds of Am from which the hull is built are copies of like elements' compounds, so a missing competing phase is likelier than usual.", "A partly filled 5f shell has several states in r²SCAN, and a calculation can end in one that is up to 0.1 eV per atom above the lowest, with another gap and another ranking of the magnetic orders. An order of the 5f electrons can distort a crystal far more here than it really does: in our tests it strained a cubic one by 3.5%. In our tests against measurement, r²SCAN bound trivalent americium too weakly, by about 0.8 eV for each Am atom, and tetravalent by 0.4. So it can make americium divalent where it really isn't.", "r²SCAN puts the filled 5f levels of americium too high and the empty ones too low, so the real gap may be much wider than r²SCAN's, as it was by 1.5 to 2 eV in our tests of three dioxides.", "r²SCAN+rVV10 can choose the wrong magnetic order, or give one to a crystal that really has none."], "caution": "The crystal's structure or ground state is in some doubt; see the notes after the results.", "structure": {"cell": {"a": 13.189, "b": 7.568, "c": 6.214, "beta": 92.43}, "sites": [["Rb", "4i", 0.3303, 0, 0.7553], ["Am", "2a", 0, 0, 0], ["Br", "4i", 0.175, 0, 0.2673], ["Br", "8j", 0.0865, 0.2594, 0.7616]], "relaxed_in": "r²SCAN+rVV10", "starting_structure": "a guess, made by putting other elements into a structure that a learned potential had relaxed, and scaling its cell"}, "values": {"mean_charges_e": {"Rb": 0.88, "Am": 1.93, "Br": -0.61}, "charges_of_unlike_sites_e": {"Br1": -0.65, "Br2": -0.6}, "mean_basin_volumes_Å3": {"Rb": 29.7, "Am": 18.8, "Br": 38.6}}, "ground_state": {"method": "r²SCAN+rVV10", "program": "our DFT code", "energy_above_hull_meV_per_atom": 49, "magnetic_order": "ferromagnetic", "kind_of_order_is_decided_in_this_method": false}, "notes_on_the_results": {"notes": ["The remaining notes are on the crystal's structure and ground state.", "The crystal's relaxation began in space group P-3m1 with 9 atoms in the primitive cell, and didn't keep that symmetry.", "Another structure of this formula, one built by analogy with a form of Rb₂CeBr₆, in space group P2_1/c, lies 12 meV per atom below the crystal.", "The ground state's moments on americium are the spins alone, without the orbital moments that spin–orbit coupling brings. The real moments on americium, and their order, may be quite different, or they may vanish.", "The magnetic order is undecided, since the lowest states are too close to rank with confidence.", "The gap depends on the order: in r²SCAN+rVV10 and on the same k-points, another state, with opposed spins and no net moment, has a gap that is 0.11 eV wider."]}, "run_times": {"this_property": ["Our DFT code, r²SCAN+rVV10 single point with Bader charges (9 atoms, 120 k-points, spin-polarised): 59 s on 16 vCPUs (Intel Xeon)."]}}